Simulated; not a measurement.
{"formula": "TlF", "space_group": "Pbcm", "property": "Bader charges", "method": {"name": "r²SCAN+rVV10, with Bader's analysis of the density", "program": "our DFT code", "known_error": "In our tests on over 100 crystals, our DFT code's and VASP's mean charges of an element differed by 0.01 e in the median, and by about 0.3 e at most, in perchlorates, where our DFT code's match a calculation with all the electrons."}, "notes": ["A Bader charge is not an oxidation state: in a salt it's usually smaller, and in an alloy it also counts how the atoms share the space.", "Our own script averages the atoms' charges, and gives any maximum of the density on a bond between two like atoms of a non-metal or metalloid to those atoms.", "The values leave out spin–orbit coupling.", "The remaining notes are on the crystal's structure and ground state.", "Without spin–orbit coupling, the gap in r²SCAN+rVV10 of a halide of Tl or Pb is typically about 10% too narrow.", "With spin–orbit coupling a gap in r²SCAN+rVV10 is usually too narrow, so it needn't be nearer the real one than the gap without."], "values": {"mean_charges_e": {"Tl": 0.79, "F": -0.79}, "mean_basin_volumes_Å3": {"Tl": 27.0, "F": 13.9}}, "structure": {"cell": {"a": 6.051, "b": 5.384, "c": 5.022}, "sites": [["Tl", "4d", 0.2384, 0.0132, 0.25], ["F", "4d", 0.3637, 0.5689, 0.25]], "relaxed_in": "r²SCAN+rVV10", "starting_structure": "a measured one from the Crystallography Open Database"}, "ground_state": {"method": "r²SCAN+rVV10", "program": "our DFT code", "energy_above_hull_meV_per_atom": 0, "magnetic_order": "none"}, "notes_on_the_results": {"notes": ["The remaining notes are on the crystal's structure and ground state.", "Its volume ends 6% smaller than in the measured structure from which it began. The calculation leaves out thermal and zero-point expansion."]}, "run_times": {"this_property": ["Our DFT code, r²SCAN+rVV10 single point with Bader charges (8 atoms, 240 k-points): 10 s on 4 vCPUs (AMD EPYC)."]}}